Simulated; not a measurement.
{"formula": "BaPd2Si", "space_group": "P6_3/mmc", "property": "optical response and colour of a metal", "method": {"name": "r²SCAN", "program": "dft", "known_error": "In our tests on 21 metals, its reflectance near 633 nm missed the measured one by 4 percentage points in the median, but by 19 to 28 in copper, TiN and AuAl₂, and in an earlier test by 38 in VN."}, "notes": ["The spectrum is that of independent particles, without local fields or spin–orbit coupling. The free electrons' damping isn't calculated, but taken as 0.1 eV. The transitions between bands are smeared by 0.1 eV, and their lifetimes, which would smooth peaks and dips, are left out.", "A reflectance is a flat surface's at normal incidence, and the colour is that of its mirror reflection in daylight. They and ε are means over polarisations. The film is free-standing and has that mean ε, and the sunlight is AM1.5G. The sphere is far smaller than the wavelength, and a value for a range is a mean over photon energy. The dip is the lowest clear local minimum from 390 to 750 nm, and its place is only rough.", "The lowest plasmon is taken as the first energy at which ε₁ rises through zero with an ε₂ under 2, or under 5 if that zero is sharp. The strongest peak of energy loss can lie far higher. Over 8 eV ε₁ often grazes zero, so the plasmon can be many eV wide, and another zero could have counted. Its energy hasn't been tested against measurement."], "values": {"unscreened_plasma_energy_of_free_electrons_eV": 5.75, "least_unscreened_plasma_energy_over_polarisations_eV": 1.24, "polarisation_of_plasmon_and_onset": "across c", "lowest_plasmon_eV": 10.78, "interband_onset_eV": null, "reflectance_percent": {"450 nm": 46, "550 nm": 44, "633 nm": 57, "650 nm": 60}, "permittivity_at_633_nm": {"ε1": -3.1, "ε2": 8.8}, "dip_in_reflectance": {"wavelength_nm": 550, "reflectance_percent": 44}, "interband_ε2": {"0.5 eV": 6.0, "0.75 eV": 3.8, "1 eV": 5.6, "1.25 eV": 6.7, "1.5 eV": 9.2, "2 eV": 8.2, "3 eV": 5.3, "5 eV": 5.7}, "plasmonic_quality_−ε1/ε2_at_633_nm": 0.35, "colour_CIELAB": {"L*": 74, "a*": 5, "b*": 2, "C*": 5}, "sunlight_absorbed_by_an_opaque_piece_percent": 39, "daylight_through_a_10_nm_film_percent": 44, "width_of_hyperbolic_range_eV": 1.08, "absorption_of_a_small_sphere_in_water_um2_per_um3": {"400 to 700 nm": 33, "700 to 1350 nm": 4.2}, "mean_interband_ε2_from_800_to_2500_nm": 6.0}, "structure": {"cell": {"a": 4.309, "c": 11.311}, "sites": [["Ba", "2c", "1/3", "2/3", 0.25], ["Pd", "4f", "1/3", "2/3", 0.5443], ["Si", "2a", 0, 0, 0]], "relaxed_in": "r²SCAN", "starting_structure": "a calculated one from the Alexandria database"}, "ground_state": {"method": "r²SCAN", "program": "dft", "energy_above_hull_meV_per_atom": 48, "magnetic_order": "none"}, "notes_on_the_results": {"notes": ["The free electrons' plasma energy is 5.75 eV (7.0 across c and 1.2 along c). The plasmon is given for light polarised across c, where the crystal conducts best. That polarisation's ε₁ first rises through zero at 3.35 eV, but with an ε₂ of 4.6 that is too damped to count as a plasmon. With such a loss a zero counts only if its width is under a fifth of its energy, and this one's width is 1.77 eV. The lowest zero that is sharp, or has little loss, is the plasmon at 10.78 eV.", "Up to 8 eV, the mean ε₂ of the transitions between bands has local peaks of 11 at 1.7 eV, 7.3 at 4.5 eV and 4.0 at 6.9 eV. For light polarised across c, the ε₂ of the transitions between bands is already over 1 at 0.3 eV, the lowest energy that is looked at, so no onset is given. A clear window, in which it stays under 1 just above the plasmon, is looked for only where the plasmon lies under 5 eV.", "At 633 nm, by axis, ε is −5.6 + 5.5i across c and 1.9 + 15i along c. Depending on the polarisation, it reflects 61% across c and 47% along c, a contrast of 14 points.", "Between 0.5 and 5 eV, a small sphere of it in water absorbs with its most prominent peak at 3.04 eV, where its cross-section for each volume is 50 μm² per μm³ and ε is −1.9 + 4.7i for the polarisation that absorbs most. By 5 eV that cross-section has risen further, to 74. The sphere's plasmon needs ε₁ near −3.5 and a small ε₂.", "From 0.42 eV to 1.50 eV the crystal is hyperbolic: ε₁ is negative for one polarisation and positive for another, and in both larger in size than ε₂. The loss matters least at 0.64 eV, where ε is −116 + 23i across c and 13 + 2.7i along c. Its lower end is set by the positive ε₁, and just beyond it ε is 3.4 + 3.6i along c. Its upper end is set by the positive ε₁, and just beyond it ε is 17 + 17i along c.", "The remaining notes are on the crystal's structure and ground state.", "Another structure of this formula, one from OQMD in space group Pnma, lies 44 meV per atom below the crystal."]}, "run_times": {"this_property": ["r²SCAN single point with independent-particle optics (8 atoms, 400 k-points, 134 bands, k·p interpolation between the k-points): 1.8 min on 4 vCPUs (Intel Xeon)."]}}